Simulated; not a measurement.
{"subject": "3C-SiC with Pb on 1.56% of the C sites (7.6×10²⁰ cm⁻³)", "series": ["Dopants on 1.56% of the C sites of 3C-SiC (7.6×10²⁰ cm⁻³)", "Pb on C in 3C-SiC"], "host": {"name": "3C-SiC", "space_group": "F-43m", "conventional_vectors_ang": {"a": [4.357, 0.0, 0.0], "b": [0.0, 0.0, 4.357], "c": [0.0, -4.357, 0.0]}, "about": "Its lattice was relaxed beforehand in our DFT code, with r²SCAN.", "conduction_edge_at": "X", "valence_edge_at": "Γ"}, "cell": {"about": "One neutral dopant in a periodic cell with the undoped lattice, so the dopants form an ordered array, all of them substitutional, with no pairs, clusters or compensating defects. It doesn't show whether so much can be dissolved, or how much of it would be active in a real sample. In particular, one neutral dopant can't form a negative DX centre by taking another's electron.", "formula": "Si64C63Pb", "nearest_dopants_apart_ang": 12.3, "vectors_ang": [[0.0, 8.713, 8.713], [8.713, 0.0, 8.713], [8.713, 8.713, 0.0]]}, "structure": {"method": "r²SCAN in VASP 6.6.1 (our patched build), on a k-mesh of 3×3×3, through Γ, with our own optimiser. PBEsol first relaxed 6 starts with no symmetry in a cell of 64 atoms: the dopant on its site, with its neighbours moved out or in, with a bond broken in either of two ways, and shaken. r²SCAN then relaxed the lowest few there, each with the symmetry that it nearly had, and the best once more with no symmetry and a bond stretched. The lowest, and up to three others that might be lower at this concentration, were then relaxed in this cell. A form with less symmetry is taken only if it's lower by about 0.03 eV. In r²SCAN, a dopant whose valence differs from the replaced atom's began with a moment, and unless one is given lost it, or was lower without it. A hybrid's own relaxation, which wasn't run, might trap a carrier that this leaves free.", "site": "C site, beside 4 Si", "point_group": "-43m", "keeps_the_site's_symmetry": true, "dopant's_move_ang": 0.0, "bonds_ang": ["Si 2.298", "Si 2.298", "Si 2.298", "Si 2.298"], "the_replaced_atom's_bonds_ang": ["Si 1.887", "Si 1.887", "Si 1.887", "Si 1.887"], "atoms_near_the_dopant_ang": ["Pb 0.000 0.000 0.000", "Si -1.326 1.327 1.327", "Si -1.326 -1.326 -1.326", "Si 1.326 1.327 -1.326", "Si 1.326 -1.326 1.327", "C 2.253 2.253 0.003", "C -2.253 -2.253 0.003", "C 2.253 0.003 2.253", "C -0.003 -2.253 2.253", "C -2.253 0.003 -2.253", "C -0.003 2.253 -2.253", "C 0.003 2.253 2.253", "C -2.253 -0.003 2.253", "C -2.253 2.253 -0.003", "C 0.003 -2.253 -2.253", "C 2.253 -0.003 -2.253", "C 2.253 -2.253 -0.003", "Si 1.092 3.279 1.092", "Si -3.279 -1.092 1.092", "Si 1.092 1.092 3.279", "Si -1.092 -1.092 3.279", "Si -3.279 1.092 -1.092", "Si -1.092 3.279 -1.092", "Si 1.092 -1.092 -3.279", "Si 1.092 -3.279 -1.092", "Si 3.279 -1.092 -1.092", "Si 3.279 1.092 1.092", "Si -1.092 -3.279 1.092", "Si -1.092 1.092 -3.279"]}, "lattice_strain": {"method": "r²SCAN in VASP 6.6.1 (our patched build): the doped cell's stress, less the undoped cell's and corrected for the plane waves' cutoff and the forces left on its atoms, over the host's stiffness. This is the strain that would free the cell, to first order, averaged over the dopant's orientations. It includes the free carriers' own effect. The bands below are at the undoped lattice, and the gap's further change is the undoped host's under this strain, in r²SCAN.", "known_error": "Against measured lattices, for 17 dopants in Si, Ge, diamond, GaAs, GaSb and two oxides, the median error in the strain over the dopants' density was 0.25 Å³, or 9%, with every sign right, which passed our check. In those oxides, Nb's in SrTiO₃ was 1% too large, and Sn's in In₂O₃ 37% too small. It has no layered host.", "mean_linear_strain_percent": 0.643, "linear_strain_over_the_dopants'_density_ang3": 8.5, "gap's_further_change_eV": 0.013}, "bands": {"method": "Each method is a self-consistent run in VASP 6.6.1 (our patched build) on the structure above, with a Gaussian smearing of 0.08 eV and no spin–orbit coupling. Our own script unfolds its orbitals by projecting them on the host's Bloch states. A doped cell's band edge is where most of the weight of the host's edge state has gone, so the dopant's own states may lie in the gap beyond it. Where the dopant splits degenerate states, an edge or valley is the mean of those that fold onto one k-point of the cell. Changes are from the same cell with no dopant, and an edge's own shift is against the mean potential at the cores of the host's atoms beyond the dopant's neighbours. A share on an atom is that of the weight within all the atoms' spheres. Carriers count as free where over half of their orbital (or 35%, if that gives a whole number of them) lies on the host's few states nearest the edge, or nearly all on its nearest dozen, and the edge itself holds some. Two filled orbitals that share one such state evenly count as one. The plane waves reach 430 eV, with the PAW files C_GW, Pb_d_GW and Si_GW. HSE06 takes Pb_d for the dopant. The array folds host states near the conduction edge onto each other, and the dopant's self-consistent potential mixes them. The scattering potential is the root-mean-square matrix element between those that first become nearly level, about 0.00 eV from the edge and 1.44 Å⁻¹ apart, times the cell's volume. Where a second band is nearly level at the same wavevector, the mean includes the element with it too, which may be zero by symmetry. In the Born approximation the rate of scattering between them goes as its square. It isn't a mobility, and says nothing of scattering between other states. It's left out where the dopant mixes them strongly with further levels. Levels are from the doped cell's valence edge, and their ranges are over the k-points that were run. The dopant's own are the states with over a quarter of their weight on it, within the energies that were looked at.", "known_error": "For 11 isovalent dopants in tetrahedral hosts and In₂O₃, HSE06's change of gap, with the lattice free, always had the measured sign, and a median error of 0.02 eV, or 18% (15 to 34% in the meta-GGAs). It missed our check on the differences between one host's dopants. In our tests on F in ZnO and Al in Si, a cutoff of 620 eV with finer grids moved the meta-GGAs' change of gap, Fermi level and mass by at most 1%. For Al in 54 atoms of Si, a finer k-mesh moved HSE06's by 3%, 1% and under 1%. The array's shape matters. For 147 dopants in two shapes of cell, scaled to one concentration, r²SCAN's change of gap differed by a median of 0.012 eV (28% of it), and for one in ten by over 0.04 eV, or more than its own size.", "HSE06, a screened hybrid": {"k_mesh": "2×2×2, through Γ", "spin": "It was run without spin.", "outcome": "It gives no free carriers.", "undoped_gap_eV": 2.223, "gap_change_eV": 0.102, "conduction_edge": {"shift_eV": -0.032, "weight_kept_percent": 97, "on_the_dopant_percent": 1.7, "split_between": [{"shift_eV": -0.226, "weight_percent": 32}, {"shift_eV": 0.063, "weight_percent": 65}]}, "valence_edge": {"shift_eV": -0.134, "weight_kept_percent": 85, "on_the_dopant_percent": 1.0, "split_between": [{"shift_eV": -0.134, "weight_percent": 85}, {"shift_eV": 1.281, "weight_percent": 11}]}, "gap_between_the_cell's_filled_and_empty_bands_at_the_k_points_run_eV": 0.717, "conduction_band_at_the_level_that_one_electron_for_each_dopant_would_reach": {"slope_over_the_undoped_band's": 1.01, "at_each_pair_of_k_points": [1.01, 1.02], "with_only_the_seven_nearest_put_down_to_the_array": 1.01, "with_the_array's_own_slowing": 1.02, "weight_kept_percent": 89, "on_the_dopant_percent": 2.8, "mostly_in_its_shell": "s", "on_the_replaced_atom_when_undoped_percent": 0.4}, "scattering_potential_for_electrons_eV_ang3": 130.0, "impurity_bands_in_the_gap": [{"range_at_its_few_k_points_eV": [0.71, 1.41], "on_the_dopant_percent": 35, "on_its_neighbours_percent": 23, "can_hold_electrons": 2}, {"range_at_its_few_k_points_eV": [1.17, 1.41], "on_the_dopant_percent": 31, "on_its_neighbours_percent": 21, "can_hold_electrons": 4}], "dopant's_own_levels": [{"shell": "p", "range_at_its_few_k_points_eV": [0.71, 0.73], "on_the_dopant_percent": 35}, {"shell": "p", "range_at_its_few_k_points_eV": [1.17, 1.41], "on_the_dopant_percent": 31}], "energies_looked_at_eV": [-1.2, 5.8], "notes": ["The cell's own gap is narrower than that between these edges, since other states lie between them.", "Its k-mesh is too coarse to give a wide band's mean level or filling, and may part one such band into several entries."]}, "r²SCAN, a meta-GGA": {"k_mesh": "6×6×6, through Γ", "spin": "It was run without spin.", "outcome": "It gives no free carriers.", "undoped_gap_eV": 1.72, "gap_change_eV": 0.102, "conduction_edge": {"shift_eV": -0.029, "weight_kept_percent": 97, "on_the_dopant_percent": 1.8, "split_between": [{"shift_eV": -0.226, "weight_percent": 32}, {"shift_eV": 0.067, "weight_percent": 65}]}, "valence_edge": {"shift_eV": -0.131, "weight_kept_percent": 85, "on_the_dopant_percent": 1.1, "split_between": [{"shift_eV": -0.131, "weight_percent": 85}, {"shift_eV": 1.204, "weight_percent": 11}]}, "gap_between_the_cell's_filled_and_empty_bands_at_the_k_points_run_eV": 0.291, "conduction_band_at_the_level_that_one_electron_for_each_dopant_would_reach": {"slope_over_the_undoped_band's": 1.01, "at_each_pair_of_k_points": [1.01, 1.02], "with_only_the_seven_nearest_put_down_to_the_array": 1.01, "with_the_array's_own_slowing": 1.02, "weight_kept_percent": 88, "on_the_dopant_percent": 3.2, "mostly_in_its_shell": "s", "on_the_replaced_atom_when_undoped_percent": 0.4}, "scattering_potential_for_electrons_eV_ang3": 130.0, "impurity_bands_in_the_gap": [{"mean_eV": 0.83, "range_eV": [0.65, 1.33], "filled_percent": 100, "on_the_dopant_percent": 32, "on_its_neighbours_percent": 22, "can_hold_electrons": 2}, {"mean_eV": 1.15, "range_eV": [0.98, 1.33], "filled_percent": 100, "on_the_dopant_percent": 31, "on_its_neighbours_percent": 20, "can_hold_electrons": 4}], "dopant's_own_levels": [{"shell": "p", "lies": "in the gap", "mean_eV": 1.04, "range_eV": [0.65, 1.33], "filled_percent": 100, "on_the_dopant_percent": 31}], "energies_looked_at_eV": [-1.1, 5.3], "notes": ["The cell's own gap is narrower than that between these edges, since other states lie between them."]}, "TASK, a meta-GGA made for band gaps": {"k_mesh": "6×6×6, through Γ", "spin": "It was run without spin.", "outcome": "It gives no free carriers.", "undoped_gap_eV": 1.99, "gap_change_eV": 0.097, "conduction_edge": {"shift_eV": -0.037, "weight_kept_percent": 96, "on_the_dopant_percent": 1.9, "split_between": [{"shift_eV": -0.273, "weight_percent": 32}, {"shift_eV": 0.077, "weight_percent": 65}]}, "valence_edge": {"shift_eV": -0.134, "weight_kept_percent": 85, "on_the_dopant_percent": 1.1, "split_between": [{"shift_eV": -0.134, "weight_percent": 85}, {"shift_eV": 1.293, "weight_percent": 11}]}, "gap_between_the_cell's_filled_and_empty_bands_at_the_k_points_run_eV": 0.425, "conduction_band_at_the_level_that_one_electron_for_each_dopant_would_reach": {"slope_over_the_undoped_band's": 1.01, "at_each_pair_of_k_points": [1.0, 1.02], "with_only_the_seven_nearest_put_down_to_the_array": 1.01, "with_the_array's_own_slowing": 1.03, "weight_kept_percent": 85, "on_the_dopant_percent": 3.4, "mostly_in_its_shell": "s", "on_the_replaced_atom_when_undoped_percent": 0.4}, "scattering_potential_for_electrons_eV_ang3": 150.0, "impurity_bands_in_the_gap": [{"mean_eV": 0.91, "range_eV": [0.72, 1.43], "filled_percent": 100, "on_the_dopant_percent": 33, "on_its_neighbours_percent": 22, "can_hold_electrons": 2}, {"mean_eV": 1.24, "range_eV": [1.06, 1.43], "filled_percent": 100, "on_the_dopant_percent": 32, "on_its_neighbours_percent": 20, "can_hold_electrons": 4}], "dopant's_own_levels": [{"shell": "p", "lies": "in the gap", "mean_eV": 1.12, "range_eV": [0.72, 1.43], "filled_percent": 100, "on_the_dopant_percent": 32}], "energies_looked_at_eV": [-1.2, 5.6], "notes": ["The cell's own gap is narrower than that between these edges, since other states lie between them."]}, "LAK, a meta-GGA made for gaps and bonding": {"k_mesh": "6×6×6, through Γ", "spin": "It was run without spin.", "outcome": "It gives no free carriers.", "undoped_gap_eV": 2.134, "gap_change_eV": 0.075, "conduction_edge": {"shift_eV": -0.053, "weight_kept_percent": 96, "on_the_dopant_percent": 1.9, "split_between": [{"shift_eV": -0.298, "weight_percent": 31}, {"shift_eV": 0.065, "weight_percent": 65}]}, "valence_edge": {"shift_eV": -0.128, "weight_kept_percent": 85, "on_the_dopant_percent": 1.0, "split_between": [{"shift_eV": -0.128, "weight_percent": 85}, {"shift_eV": 1.298, "weight_percent": 11}]}, "gap_between_the_cell's_filled_and_empty_bands_at_the_k_points_run_eV": 0.539, "conduction_band_at_the_level_that_one_electron_for_each_dopant_would_reach": {"slope_over_the_undoped_band's": 1.02, "at_each_pair_of_k_points": [1.01, 1.03], "with_only_the_seven_nearest_put_down_to_the_array": 1.01, "with_the_array's_own_slowing": 1.04, "weight_kept_percent": 82, "on_the_dopant_percent": 3.7, "mostly_in_its_shell": "s", "on_the_replaced_atom_when_undoped_percent": 0.4}, "scattering_potential_for_electrons_eV_ang3": 160.0, "impurity_bands_in_the_gap": [{"mean_eV": 0.94, "range_eV": [0.77, 1.43], "filled_percent": 100, "on_the_dopant_percent": 33, "on_its_neighbours_percent": 23, "can_hold_electrons": 2}, {"mean_eV": 1.25, "range_eV": [1.09, 1.43], "filled_percent": 100, "on_the_dopant_percent": 31, "on_its_neighbours_percent": 21, "can_hold_electrons": 4}], "dopant's_own_levels": [{"shell": "p", "lies": "in the gap", "mean_eV": 1.14, "range_eV": [0.77, 1.43], "filled_percent": 100, "on_the_dopant_percent": 32}], "energies_looked_at_eV": [-1.1, 5.7], "notes": ["The cell's own gap is narrower than that between these edges, since other states lie between them."]}, "agreement": "The methods agree on the number of free carriers. At the undoped lattice the gap widens in HSE06, r²SCAN, TASK and LAK."}, "run_times": ["PBEsol relaxation of a doped cell in VASP, 6 runs (64 atoms): 124 to 359 s each on 8 vCPUs (AMD EPYC, Intel Xeon).", "r²SCAN relaxation of a doped cell in VASP (64 atoms): 689 s on 8 vCPUs (AMD EPYC).", "r²SCAN relaxation of a doped cell in VASP, 2 runs (64 to 128 atoms): 1,167 to 2,005 s each on 16 vCPUs (AMD EPYC).", "r²SCAN stress of the doped cell in VASP (128 atoms): 3,361 s on 32 vCPUs (AMD EPYC).", "r²SCAN stress of the undoped cell in VASP (128 atoms): 2,043 s on 32 vCPUs (AMD EPYC).", "r²SCAN bands of the doped cell in VASP (128 atoms): 1,326 s on 32 vCPUs (AMD EPYC).", "r²SCAN bands of the undoped cell in VASP (128 atoms): 994 s on 32 vCPUs (Intel Xeon).", "TASK bands of the doped cell in VASP (128 atoms): 1,294 s on 32 vCPUs (AMD EPYC).", "TASK bands of the undoped cell in VASP (128 atoms): 1,494 s on 32 vCPUs (AMD EPYC).", "LAK bands of the doped cell in VASP (128 atoms): 1,523 s on 32 vCPUs (AMD EPYC).", "LAK bands of the undoped cell in VASP (128 atoms): 1,757 s on 32 vCPUs (AMD EPYC).", "HSE06 bands of the doped cell in VASP (128 atoms): 10,522 s on 32 vCPUs (Intel Xeon).", "HSE06 bands of the undoped cell in VASP (128 atoms): 10,121 s on 32 vCPUs (AMD EPYC)."]}